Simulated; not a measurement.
{"what": "The least recoil energy that knocks S off a surface, as in sputtering and in the ion step of plasma atomic layer etching", "surface": "a monolayer of MoS₂, with one top S in 16 missing", "kick": "It's given to the S atom, along the outward normal.", "series": "Other records change the material, its ending, the modifier, its coverage, the kicked atoms or the angle.", "method": "Born–Oppenheimer molecular dynamics in plane-wave PAW DFT, with r²SCAN in VASP, a cutoff of 400 eV and no dipole correction. It has Γ alone, Gaussian smearing of 0.08 eV, whose free energy it follows, and the PAW files Mo and S.", "search": "The kicked atoms are given one common velocity, and the rest start still, at 0 K. Velocity Verlet moves them on VASP's forces, with no thermostat and a time step that keeps each move under about 0.1 Å. As bonds stretch, the electrons are solved again from spin-polarised starts, and a lower state is taken. A trial near the threshold then goes back to about where that state became the lower. The energy that it still gains is added to the outward motion of the kicked atoms and their ligands. A trial ends once the leading atom has turned back, or has come clear, with whatever it carries, by 2.5 Å more than the covalent radii's sum and at least 4 Å, or by 0.8 Å less once it's over the whole slab and pulled by under 0.2 eV/Å. One that does neither in 1.6 ps or 700 steps, or that nears the slab's next image, counts as not leaving. One that is clear counts as leaving if it has energy to spare. That is its kinetic energy along the normal, less the binding that remains and the numerical drift of the total energy, of which a hot molecule, or one with atoms that weren't kicked, is charged only its rise's share. The binding comes from the slab and the fragment calculated apart, each neutral and as it stands. Kicks are tried until one that takes it off and one that doesn't lie within 6%. That assumes that a stronger kick never does less, which can fail where the atom runs into others or can take them with it. Where that seemed likely, a weaker kick was tried too.", "limits": "This is one site and one direction, and counts only the first flight. What leaves is taken to be neutral, and the electrons stay in their lowest state that was found. Their total spin is free to change, which a real flight may be too quick for, and would then cost more. There are no vibrations, which would spread the threshold, and no spin–orbit coupling, which would lower it for a heavy open-shell atom. It isn't the ion energy at which sputtering begins, since an ion passes on only part of its energy, and that has to be turned outwards.", "check_against_measurements": "Three thresholds in r²SCAN were checked against electron-beam damage. A threshold's largest part is the energy to free an atom, which was checked by 24 elements' cohesive energies, without zero-point or spin–orbit terms. In r²SCAN those are a mean of 0.36 eV (6%) off, and the differences between elements 0.51 eV (25%), of which 94% have the right sign. The three thresholds meet the marks that were set beforehand, and those differences miss theirs, of 20%. Neither check has a surface of this sort, so it's unchecked.", "slab": "Mo₁₆S₃₁, over 140 Å². The sheet has the bulk crystal's lattice, and hangs free. Its lattice is r²SCAN+rVV10's, from our DFT code. Its free atoms were relaxed in r²SCAN in VASP, to a largest force of 0.01 eV/Å.", "threshold_in_r²SCAN": {"eV": 6.43, "between_eV": [6.259, 6.603], "found": "as the middle of those two kicks, to within 2.7%", "the_S_leaves_just_above_it_as": "S", "ratio_to_the_frozen_removal_energy": 1.06}, "the_kicked_atoms": {"about": "In r²SCAN, before the kick. Bonds are judged by distance, up to 1.25 times the covalent radii's sum, but none is counted between a compound's cations, and only one for an H on a non-metal. Bader's charges scatter by about 0.1 e between like atoms.", "kicked_mass_Da": 32.1, "depth_of_the_S_under_the_highest_atom_Å": 0.0, "bonds_to_the_rest_Å": {"S–Mo": [2.4, 2.41, 2.41]}, "Bader_charges_e": {"the_kicked_S": -0.57, "mean_of_the_atoms_that_hold_it": {"Mo": 1.13}}, "the_slab's_gap_on_these_k_points_eV": 1.2}, "frozen_removal_energy": {"about": "The energy to take the kicked atoms far away with every atom frozen, theirs and the slab's, as single points on the r²SCAN structure. The slab and the free atoms are each neutral, and each the lowest that a few starting spins led to. The other methods start from r²SCAN's electronic states, and only rVV10 has long-range dispersion. Nothing relaxes, so it's more than a desorption energy.", "eV": {"r²SCAN": 6.09, "r²SCAN+rVV10": 6.3, "PBEsol": 6.69, "RPBE": 5.44, "HSE06": 6.14}, "the_methods": "agree that it costs energy", "spread_eV": 1.25, "spread_%_of_r²SCAN's": 20.6, "moments_in_r²SCAN_μB": {"free S": 2, "the slab that is left": 0.0}}, "trials_in_r²SCAN": [{"kick_eV": 6.259, "outcome": "the S turned back", "after_fs": 236, "steps_calculated": 69, "highest_rise_Å": 2.63, "gained_by_changes_of_spin_state_eV": 0.12, "drift_of_the_total_energy_%_of_the_kick": 0.1}, {"kick_eV": 6.603, "outcome": "S leaves", "after_fs": 105, "steps_calculated": 38, "highest_rise_Å": 2.87, "kinetic_energy_along_the_normal_eV": 0.36, "binding_that_remains_eV": 0.15, "spare_eV": 0.21, "gained_by_changes_of_spin_state_eV": 0.04, "drift_of_the_total_energy_%_of_the_kick": 0.2}, {"kick_eV": 8.825, "outcome": "S leaves", "after_fs": 57, "steps_calculated": 32, "highest_rise_Å": 2.85, "kinetic_energy_along_the_normal_eV": 2.68, "binding_that_remains_eV": 0.14, "spare_eV": 2.53, "gained_by_changes_of_spin_state_eV": 0.44, "drift_of_the_total_energy_%_of_the_kick": 0.2}], "the_slowest_flight_that_left": {"about": "In r²SCAN, after the kick of 6.603 eV. The rise, the kinetic energy and the pull are along the normal, for the centre of mass of the kicked atoms with any ligands that hung on them, less any that have broken away. Their moment is that within the PAW spheres, which hold only part of it.", "columns": ["fs", "rise_Å", "kinetic_energy_eV", "the_cell's_potential_energy_eV", "pull_back_eV_per_Å", "moment_μB"], "rows": [[8.73, 0.53, 5.2, 1.4, 4.19, 0.0], [19.5, 1.05, 2.96, 3.55, 3.97, 0.0], [34.84, 1.57, 1.14, 5.26, 3.01, 0.0], [54.41, 2.01, 0.67, 5.73, 0.6, 1.0], [84.14, 2.54, 0.44, 6.04, 0.29, 1.08]], "hardest_pull_eV_per_Å": 4.36, "at_a_rise_of_Å": 0.7, "as_S_comes_clear": {"angle_from_the_normal_deg": 2, "kinetic_energy_of_its_sideways_motion_eV": 0.0, "kinetic_energy_of_the_slab_eV": 0.17, "largest_move_of_an_atom_of_the_slab_Å": 0.16}}, "least_energy_of_a_particle_that_could_give_the_kick": {"about": "By the kinematics of one elastic head-on collision, from the r²SCAN threshold. They hold only for one direct hit from behind the atom, as by an electron that has crossed a thin foil, and aren't thresholds for a plasma's ions.", "an_ion_eV": {"He": 16.3, "Ne": 6.78, "Ar": 6.51, "Kr": 8.03, "Xe": 10.2}, "an_electron_keV": 86.6}, "tests_of_the_method": {"The frozen removal energy in r²SCAN on a shifted 2×2 mesh": {"eV": 5.98, "difference_eV": -0.11, "difference_%": -1.8}}, "structure": {"about": "In Å, with atoms counted from 0.", "cell": [[12.693, 0.0, 0.0], [-6.346, 10.992, 0.0], [0.0, 0.0, 17.2]], "symbols": ["S", "S", "S", "S", "S", "S", "S", "S", "S", "S", "S", "S", "S", "S", "S", "S", "Mo", "Mo", "Mo", "Mo", "Mo", "Mo", "Mo", "Mo", "Mo", "Mo", "Mo", "Mo", "Mo", "Mo", "Mo", "Mo", "S", "S", "S", "S", "S", "S", "S", "S", "S", "S", "S", "S", "S", "S", "S"], "positions": [[1.586, 0.915, 2.049], [-0.016, 3.68, 2.072], [-1.604, 6.432, 2.071], [-3.198, 9.202, 2.048], [4.746, 0.936, 2.096], [3.167, 3.676, 2.086], [1.573, 6.432, 2.071], [-0.016, 9.19, 2.086], [7.914, 0.936, 2.096], [6.33, 3.679, 2.095], [4.768, 6.426, 2.047], [3.165, 9.201, 2.047], [11.075, 0.915, 2.047], [9.494, 3.677, 2.086], [7.893, 6.426, 2.047], [6.331, 9.179, 1.996], [-0.016, 1.819, 3.606], [-1.608, 4.595, 3.631], [-3.216, 7.362, 3.604], [-4.826, 10.066, 3.568], [3.152, 1.84, 3.643], [1.576, 4.595, 3.631], [-0.016, 7.353, 3.63], [-1.614, 10.095, 3.642], [6.331, 1.851, 3.66], [4.75, 4.608, 3.642], [3.184, 7.362, 3.605], [1.583, 10.095, 3.641], [9.51, 1.84, 3.641], [7.911, 4.609, 3.642], [6.33, 7.403, 3.567], [4.793, 10.066, 3.567], [1.526, 0.865, 5.164], [-0.016, 3.659, 5.173], [-1.622, 6.442, 5.172], [-3.271, 9.174, 5.163], [4.732, 0.928, 5.209], [3.153, 3.686, 5.199], [1.591, 6.442, 5.172], [-0.016, 9.174, 5.198], [7.929, 0.928, 5.208], [6.33, 3.697, 5.208], [4.781, 6.503, 5.163], [3.24, 9.174, 5.163], [11.134, 0.865, 5.164], [9.507, 3.685, 5.198], [7.879, 6.504, 5.163]], "held_atoms": [], "kicked_atoms": [36], "direction_of_the_kick": [0, 0, 1], "moves_of_over_0.2_Å_by_the_end_of_the_trial_at_6.603_eV": {"S 36": [-0.04, -0.02, 2.87]}}, "run_times": ["r²SCAN relaxation in VASP (47 atoms): 339 s on 16 vCPUs (AMD EPYC).", "single point in VASP (r²SCAN), 6 runs (46 to 47 atoms): 88 to 464 s each on 16 vCPUs (AMD EPYC, Intel Xeon).", "single points of a free atom or molecule in VASP, in several spin states (r²SCAN) (1 atoms): 117 s on 16 vCPUs (AMD EPYC).", "a leg of a r²SCAN trajectory in VASP, 6 runs (47 atoms): 1,180 to 4,659 s each on 16 vCPUs (AMD EPYC, Intel Xeon).", "single points in VASP (r²SCAN, r²SCAN+rVV10, PBEsol, RPBE), 2 runs (46 to 47 atoms): 111 to 214 s each on 16 vCPUs (AMD EPYC, Intel Xeon).", "single points of a free atom or molecule in VASP, in several spin states (r²SCAN, r²SCAN+rVV10, PBEsol, RPBE) (1 atoms): 101 s on 16 vCPUs (AMD EPYC).", "r²SCAN single point in VASP, with Bader's charges by critic2 (47 atoms): 114 s on 16 vCPUs (AMD EPYC).", "single points in VASP (r²SCAN, HSE06), 2 runs (46 to 47 atoms): 263 to 317 s each on 16 vCPUs (AMD EPYC).", "single points of a free atom or molecule in VASP, in several spin states (r²SCAN, HSE06) (1 atoms): 87 s on 16 vCPUs (AMD EPYC)."]}